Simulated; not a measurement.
{"formula": "LiCoPaO4", "space_group": "Imma", "property": "altermagnetism and spin splitting", "method": {"name": "r²SCAN+U (U = 2.3 eV on Co)", "program": "dft", "known_error": "Its classing of a given order agreed with a second analysis for all 137 antiferromagnets in our tests, so it is as sure as the calculated order and structure."}, "notes": ["These values belong to the calculated collinear order, which may well not be the real one, and another order would have others.", "The values leave out spin–orbit coupling.", "The remaining notes are on the crystal's structure and ground state.", "Few compounds of Pa have been made, so a missing competing phase is likelier than usual.", "In our tests on oxides, the gap in r²SCAN with a U missed measured ones by 0.5 eV on average, and was about as often too wide as too narrow.", "With spin–orbit coupling a gap in r²SCAN+U is usually too narrow, so it needn't be nearer the real one than the gap without.", "r²SCAN+U can choose the wrong magnetic order, or give one to a crystal that really has none."], "structure": {"cell": {"a": 6.016, "b": 7.115, "c": 8.508}, "sites": [["Li", "4e", 0, 0.25, 0.6228], ["Co", "4c", 0.25, 0.25, 0.25], ["Pa", "4a", 0, 0, 0], ["O", "8h", 0, 0.0398, 0.2445], ["O", "8i", 0.2246, 0.25, 0.9945]], "relaxed_in": "r²SCAN+U (U = 2.3 eV on Co)", "starting_structure": "a calculated one from the Alexandria database"}, "values": {"is_altermagnet": false, "largest_spin_moment_within_a_sphere_μB": 2.6, "best_other_order_less_best_altermagnet_meV_per_magnetic_atom": -2.0}, "ground_state": {"method": "r²SCAN+U", "program": "dft", "energy_above_hull_meV_per_atom": 115, "magnetic_order": "antiferromagnetic"}, "notes_on_the_results": {"notes": ["In the calculated order, spins are opposed in all of the Co–Co pairs at 3.01 Å. The real crystal's pattern can be another.", "It isn't an altermagnet, since a translation takes one spin's atoms to the other's, which makes the two spins' bands the same at every k-point. Of the orders that were searched, the best altermagnet lies 2 meV per Co higher. That compares the best order of each sort on the structure and k-points of the search's rougher runs, and so leaves out what each gains by relaxing."]}}